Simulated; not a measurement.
{"material": "amorphous SiO₂/largely crystalline HfO₂ with an oxide layer of 75% La and 25% Zr", "family": "dipole layers between amorphous silica and largely crystalline hafnia", "design": {"dopant": "La", "codopant": "Zr", "share": 25}, "added_cations_1e14_per_cm2": {"La": 5.44, "Zr": 1.81}, "method": "Learned potentials made this structure. NEP89 quenched the two films, and PET-MAD relaxed them, and then, with every mass set to 25 u, melted the middle of the stack at 5000 K, held it at 3200 K for 4.5 ps, cooled it to 1400 K in 9 ps and then to 100 K, and relaxed it. r²SCAN at 500 eV (PAW, Γ point, dipole correction) then relaxed it for up to 12 steps, towards 0.12 eV/Å. Atoms tagged 0 stayed where the potentials put them, and those tagged 2 moved as one body. The undoped stacks' and crystalline oxides' values were calculated beforehand in the DFT code, with the same PAW files. A threshold shift is the vacuum step of a blank, which is the same stack with a layer of HfO₂, less this stack's.", "check_against_measurements": "This method missed its check: for six elements, differences between mean shifts were 0.32 V off, where 0.25 was allowed and predicting no change gives 0.44. That supports a large change's direction, and not its size. The other quantities are unchecked. No measured shift was compared for Zr.", "limits": "There is no silicon channel, gate metal or fixed charge, and the layer was put at the interface by hand. The potentials have no explicit long-range electrostatics. PET-MAD's energies favour large dipoles more than r²SCAN's do, so it probably exaggerates differences between layers. The slab's free faces can set its gap. The melt's height is fixed by an assumed volume for each oxide, which the added thickness mostly repeats.", "note": "This is one small glass. Its step scatters from glass to glass by 0.6 to 1.2 V, depending on the layer, so only the mean of many is a prediction. A state's shares are as the DFT code divides it among the atoms, and another division would give other shares.", "zero_of_the_shifts": "The blank only adds HfO₂ to HfO₂, which should shift nothing, yet its vacuum step lies 0.26 ± 0.05 V from that of the stack with no layer, for an unknown cause. So the zero of these shifts is unsure by about that much, and those from the blank were mostly more negative than the measured ones.", "threshold_shift_of_all_cells_V": {"mean": -0.582, "standard_error": 0.071, "cells": 128, "mean_from_the_stack_with_no_layer": -0.317}, "r2SCAN": {"vacuum_step_hafnia_less_silica_eV": 0.248, "slab_gap_eV": 3.638, "highest_filled_state_shares": {"O": 0.95, "Si": 0.0, "Hf": 0.05, "La": 0.0, "Zr": 0.0}, "lowest_empty_state_shares": {"O": 0.34, "Si": 0.02, "Hf": 0.11, "La": 0.05, "Zr": 0.47}, "threshold_shift_V": -1.514, "largest_force_left_eV_per_angstrom": 0.112, "dopants": {"La": {"effective_coordination_number": 5.15, "oxygen_bond_angstrom": 2.419, "share_of_its_oxygens_on_Si": 0.43, "share_of_its_oxygens_on_Hf": 0.53}, "Zr": {"effective_coordination_number": 4.99, "oxygen_bond_angstrom": 2.08, "share_of_its_oxygens_on_Si": 0.55, "share_of_its_oxygens_on_Hf": 0.45}}, "Si_O_Si_bridges": 41, "oxygens_on_one_Si": 14, "O_O_bonds": 0}, "structure_from_the_learned_potentials": {"cell_angstrom": [10.5, 10.5, 29.0], "elements": "O O Si O O O O O O Si Si O Si Si Si O O O Si O O O Si O O O Si Si O O Si O O O Si O Si O O Si O O O O O Si O Si O Si Si O O Si Si Si O O O O O Si O O O O Si Si O O O O Hf O O Hf Hf O O Hf O O O Hf O O O O O O O O O Hf O O O Hf Hf O O Hf O Hf O O Hf O Hf O Hf O O O Hf O Hf Hf O O O O O Hf Hf O Hf Hf Hf Hf O O O O O O Hf O O O O Hf O O La O O La La O La La O O O O O O O Zr O O O La Zr", "tags": "011110111000001011111011111000010110111000100010011000110110111011010101211221211111222112112222112221111222212121111222221121121111112211222222111111111111111111111", "positions_angstrom": [[4.499, 5.243, 7.828], [1.998, 2.664, 9.51], [0.042, 2.382, 13.449], [8.887, 2.167, 16.334], [3.856, 0.318, 13.284], [5.368, 9.921, 7.658], [3.521, 9.436, 9.493], [7.974, 1.906, 11.077], [10.498, 6.216, 10.127], [0.792, 3.009, 8.478], [7.914, 2.068, 6.204], [8.447, 5.785, 8.337], [2.76, 0.124, 5.464], [0.438, 2.083, 5.694], [9.129, 6.776, 9.481], [2.792, 8.955, 5.05], [1.619, 4.659, 11.193], [9.507, 8.298, 9.063], [1.305, 6.251, 11.07], [8.029, 6.817, 10.685], [0.126, 0.268, 9.543], [0.823, 3.657, 5.309], [4.971, 9.733, 12.846], [6.045, 0.97, 9.666], [0.023, 9.254, 11.506], [8.588, 4.334, 11.275], [2.731, 3.605, 10.707], [3.788, 9.513, 7.851], [1.086, 4.467, 7.76], [6.609, 2.054, 5.199], [2.963, 7.455, 5.881], [4.917, 7.048, 9.765], [4.731, 3.863, 5.574], [6.902, 0.937, 15.035], [4.946, 5.444, 9.388], [4.02, 1.155, 5.045], [7.383, 5.426, 11.208], [1.256, 6.06, 15.148], [6.149, 0.082, 12.056], [8.201, 5.135, 6.88], [9.337, 1.757, 5.451], [6.716, 5.608, 6.311], [10.452, 2.468, 11.794], [8.079, 3.522, 6.908], [2.84, 0.066, 7.083], [6.01, 0.874, 8.073], [9.222, 1.559, 13.856], [5.057, 2.26, 5.732], [9.622, 5.495, 6.11], [9.214, 2.933, 10.806], [7.116, 0.556, 10.827], [3.342, 8.028, 7.358], [1.396, 0.926, 5.004], [5.08, 5.308, 6.299], [3.778, 8.03, 10.35], [10.343, 5.333, 14.74], [7.493, 1.018, 7.395], [3.232, 2.397, 11.623], [4.192, 8.591, 11.849], [1.676, 6.366, 5.898], [6.347, 4.926, 10.029], [8.109, 2.021, 14.969], [9.891, 3.052, 9.338], [4.261, 6.503, 5.5], [2.435, 7.161, 10.284], [1.388, 6.879, 12.54], [0.707, 5.04, 6.247], [9.717, 9.565, 10.106], [0.707, 1.94, 7.276], [3.891, 4.511, 10.118], [5.08, 1.998, 7.344], [8.139, 9.912, 10.419], [9.02, 4.644, 22.458], [5.413, 9.973, 20.227], [8.048, 5.334, 18.117], [3.769, 2.057, 23.563], [7.269, 2.058, 23.565], [1.644, 1.636, 16.454], [5.518, 6.006, 23.938], [8.708, 7.15, 17.318], [2.043, 9.602, 20.398], [1.894, 6.212, 18.283], [8.392, 9.105, 14.239], [7.172, 5.763, 19.829], [0.265, 8.78, 22.182], [9.021, 3.202, 23.987], [3.768, 8.78, 22.178], [3.382, 1.045, 18.849], [5.495, 4.931, 15.249], [3.772, 6.058, 21.979], [9.368, 6.137, 13.685], [1.869, 9.127, 17.976], [7.263, 8.778, 22.18], [9.013, 9.892, 22.465], [7.266, 6.06, 21.979], [9.014, 0.758, 23.937], [2.039, 4.799, 20.405], [0.342, 5.507, 19.604], [5.516, 9.896, 22.468], [7.273, 3.53, 22.171], [2.018, 3.199, 23.981], [0.342, 9.551, 19.411], [6.129, 2.941, 17.802], [7.04, 9.484, 15.44], [0.385, 3.782, 18.554], [0.269, 6.06, 21.978], [5.521, 4.646, 22.456], [5.517, 0.761, 23.944], [0.265, 7.303, 23.568], [8.954, 9.611, 20.206], [3.767, 7.304, 23.568], [6.951, 7.198, 16.001], [9.013, 8.448, 23.992], [8.033, 9.253, 17.304], [1.738, 2.216, 18.272], [10.055, 7.353, 18.924], [5.259, 7.386, 17.282], [0.267, 2.056, 23.561], [2.016, 6.004, 23.934], [3.771, 3.528, 22.169], [2.017, 0.757, 23.934], [0.265, 0.809, 21.978], [7.477, 3.422, 14.389], [7.232, 9.702, 19.168], [7.263, 7.304, 23.569], [3.361, 3.671, 18.301], [1.677, 7.574, 16.733], [2.016, 9.891, 22.462], [3.621, 5.558, 19.399], [4.772, 3.734, 16.766], [0.184, 3.816, 14.171], [4.11, 7.512, 19.118], [5.493, 4.702, 20.3], [3.639, 7.243, 16.155], [3.774, 0.809, 21.98], [2.016, 8.447, 23.99], [3.682, 9.539, 19.146], [0.286, 0.932, 18.871], [7.264, 0.81, 21.981], [0.269, 3.529, 22.167], [5.514, 8.451, 23.996], [2.02, 4.643, 22.456], [9.017, 6.006, 23.936], [5.519, 3.204, 23.982], [4.989, 2.904, 13.345], [5.491, 8.911, 14.131], [3.767, 4.633, 13.065], [5.251, 2.047, 19.872], [8.647, 2.857, 18.349], [8.966, 4.846, 20.35], [1.763, 0.555, 11.078], [10.425, 8.394, 13.738], [5.228, 9.392, 17.578], [1.961, 9.254, 15.099], [9.188, 5.33, 15.938], [1.308, 1.359, 13.588], [6.971, 7.532, 18.937], [4.07, 2.298, 15.407], [7.262, 1.138, 19.145], [7.395, 5.438, 14.618], [10.238, 7.867, 16.262], [5.081, 5.501, 17.905], [6.708, 5.574, 12.676], [3.462, 6.531, 13.842], [2.577, 0.665, 15.019]]}, "structure_after_r2SCAN": {"cell_angstrom": [10.5, 10.5, 29.0], "elements": "O O Si O O O O O O Si Si O Si Si Si O O O Si O O O Si O O O Si Si O O Si O O O Si O Si O O Si O O O O O Si O Si O Si Si O O Si Si Si O O O O O Si O O O O Si Si O O O O Hf O O Hf Hf O O Hf O O O Hf O O O O O O O O O Hf O O O Hf Hf O O Hf O Hf O O Hf O Hf O Hf O O O Hf O Hf Hf O O O O O Hf Hf O Hf Hf Hf Hf O O O O O O Hf O O O O Hf O O La O O La La O La La O O O O O O O Zr O O O La Zr", "tags": "011110111000001011111011111000010110111000100010011000110110111011010101211221211111222112112222112221111222212121111222221121121111112211222222111111111111111111111", "positions_angstrom": [[4.499, 5.243, 7.828], [2.009, 2.634, 9.466], [-0.165, 2.063, 13.407], [8.633, 1.972, 16.235], [3.681, 0.216, 13.121], [5.368, 9.921, 7.658], [3.492, 9.389, 9.476], [7.877, 1.864, 11.022], [10.435, 6.191, 10.062], [0.792, 3.009, 8.478], [7.914, 2.068, 6.204], [8.447, 5.785, 8.337], [2.76, 0.124, 5.464], [0.438, 2.083, 5.694], [9.046, 6.765, 9.501], [2.792, 8.955, 5.05], [1.53, 4.608, 11.106], [9.391, 8.283, 9.077], [1.22, 6.198, 11.01], [7.966, 6.743, 10.726], [0.036, 0.211, 9.56], [0.823, 3.657, 5.309], [4.835, 9.638, 12.798], [5.963, 0.942, 9.666], [-0.122, 9.193, 11.54], [8.564, 4.263, 11.215], [2.676, 3.572, 10.688], [3.788, 9.513, 7.851], [1.086, 4.467, 7.76], [6.609, 2.054, 5.199], [2.963, 7.455, 5.881], [4.878, 6.993, 9.751], [4.731, 3.863, 5.574], [6.741, 0.559, 15.075], [4.926, 5.39, 9.391], [4.02, 1.155, 5.045], [7.336, 5.319, 11.2], [0.99, 5.714, 15.03], [6.047, -0.002, 12.063], [8.201, 5.135, 6.88], [9.337, 1.757, 5.451], [6.716, 5.608, 6.311], [10.329, 2.294, 11.768], [8.079, 3.522, 6.908], [2.84, 0.066, 7.083], [6.01, 0.874, 8.073], [9.04, 1.179, 13.792], [5.057, 2.26, 5.732], [9.622, 5.495, 6.11], [9.153, 2.848, 10.761], [7.014, 0.51, 10.84], [3.342, 8.028, 7.358], [1.396, 0.926, 5.004], [5.08, 5.308, 6.299], [3.719, 7.962, 10.3], [10.085, 5.014, 14.6], [7.493, 1.018, 7.395], [3.094, 2.365, 11.637], [4.113, 8.492, 11.797], [1.676, 6.366, 5.898], [6.342, 4.864, 9.964], [7.894, 1.687, 14.872], [9.884, 3.01, 9.319], [4.261, 6.503, 5.5], [2.374, 7.101, 10.252], [1.22, 6.81, 12.48], [0.707, 5.04, 6.247], [9.612, 9.53, 10.135], [0.707, 1.94, 7.276], [3.878, 4.454, 10.131], [5.08, 1.998, 7.344], [8.027, 9.864, 10.424], [8.492, 3.86, 22.345], [4.927, 9.258, 20.184], [7.83, 4.802, 17.987], [3.24, 1.274, 23.45], [6.74, 1.274, 23.452], [1.368, 1.147, 16.355], [4.989, 5.223, 23.826], [8.392, 6.64, 17.249], [1.515, 8.897, 20.274], [1.443, 5.511, 18.263], [8.068, 8.648, 14.34], [6.652, 4.967, 19.566], [-0.264, 7.997, 22.069], [8.493, 2.418, 23.874], [3.24, 7.996, 22.066], [2.964, 0.432, 18.83], [5.36, 4.387, 15.34], [3.244, 5.274, 21.867], [9.174, 5.837, 13.542], [1.526, 8.537, 17.837], [6.734, 7.995, 22.068], [8.484, 9.109, 22.352], [6.738, 5.276, 21.867], [8.485, -0.026, 23.825], [1.534, 4.089, 20.305], [-0.18, 4.827, 19.543], [4.988, 9.112, 22.355], [6.744, 2.746, 22.059], [1.489, 2.416, 23.868], [-0.136, 8.93, 19.227], [5.918, 2.505, 17.988], [6.728, 9.106, 15.514], [-0.018, 3.126, 18.475], [-0.26, 5.277, 21.866], [4.992, 3.862, 22.344], [4.988, -0.022, 23.831], [-0.263, 6.519, 23.455], [8.534, 8.963, 20.142], [3.238, 6.52, 23.455], [6.59, 6.746, 15.953], [8.484, 7.664, 23.88], [7.715, 8.702, 17.357], [1.39, 1.652, 18.184], [9.707, 6.769, 18.875], [4.927, 6.812, 17.283], [-0.262, 1.273, 23.449], [1.488, 5.22, 23.822], [3.242, 2.744, 22.057], [1.488, -0.026, 23.822], [-0.264, 0.026, 21.866], [7.26, 3.035, 14.167], [6.756, 8.992, 19.199], [6.734, 6.52, 23.456], [3.028, 3.118, 18.208], [1.336, 6.841, 16.807], [1.488, 9.108, 22.35], [3.182, 4.9, 19.449], [4.589, 3.217, 16.838], [-0.07, 3.478, 14.149], [3.622, 6.874, 19.051], [4.953, 3.936, 20.253], [3.296, 6.7, 16.162], [3.246, 0.026, 21.868], [1.488, 7.663, 23.878], [3.19, 8.9, 19.1], [-0.116, 0.326, 18.678], [6.735, 0.026, 21.869], [-0.26, 2.746, 22.055], [4.985, 7.667, 23.884], [1.492, 3.86, 22.344], [8.488, 5.222, 23.824], [4.991, 2.42, 23.87], [4.726, 2.795, 13.387], [5.193, 8.772, 14.114], [3.651, 4.652, 13.074], [4.858, 1.342, 19.907], [8.343, 2.041, 18.378], [8.441, 4.037, 20.222], [1.674, 0.467, 11.11], [10.167, 8.163, 13.745], [4.911, 8.793, 17.576], [1.84, 8.937, 14.746], [8.901, 5.004, 15.778], [1.141, 1.102, 13.515], [6.565, 6.855, 18.913], [3.892, 1.876, 15.43], [6.77, 0.41, 19.038], [7.157, 5.065, 14.568], [9.972, 7.423, 16.285], [4.876, 4.95, 18.028], [6.569, 5.358, 12.628], [3.219, 6.583, 13.79], [2.412, 0.318, 14.91]]}, "run_times": ["melt and quench of 2 cells with the learned potential PET-MAD, 64 runs (165 atoms): 2,070 to 5,464 s each on 4 vCPUs (AMD EPYC, Intel Xeon).", "r²SCAN relaxation, 128 runs (165 atoms): 116 to 907 s each on 16 vCPUs (AMD EPYC, Intel Xeon).", "HSE06 single point, 4 runs (165 atoms): 551 to 879 s each on 16 vCPUs (AMD EPYC, Intel Xeon)."]}